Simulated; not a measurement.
{"formula": "Ca5LaIn4", "space_group": "P4/mmm", "property": "electric field gradients and quadrupole couplings", "method": {"name": "r²SCAN", "program": "dft", "known_error": "In our tests on 74 crystals, none a known magnet or with a U, 83 quadrupole couplings lay typically 10% from the measured ones, but small ones can be far off, and in four salts with nearly degenerate d orbitals Fe's Mössbauer splittings were mostly 1.6 to 3 times too large."}, "notes": ["The gradients are for atoms at rest. Vzz is the tensor's principal value of largest size. A coupling is the size of eQVzz/h, for the isotope's tabulated quadrupole moment Q (Stone, IAEA, INDC(NDS)-0833, 2021). A site's number counts its element's sites in the structure's order.", "Spin–orbit coupling is left out, which can move the gradients at and beside In. In our tests it moved some heavy elements' by next to nothing, and Bi's in Bi₂Se₃ by over half.", "The gradients are those of the magnetic state, whose order, uneven filling of the orbitals or slight distortion can give a site a gradient or an asymmetry that the structure's symmetry forbids. Where it makes a site's atoms differ, the largest is given. An NQR line leaves out the hyperfine field of that order, which would split it."], "caution": "Some of these results are doubtful; see the notes after them.", "structure": {"cell": {"a": 3.765, "c": 21.775}, "sites": [["Ca", "1a", 0, 0, 0], ["Ca", "2g", 0, 0, 0.1823], ["Ca", "2g", 0, 0, 0.3637], ["La", "1d", 0.5, 0.5, 0.5], ["In", "2h", 0.5, 0.5, 0.0916], ["In", "2h", 0.5, 0.5, 0.2748]], "relaxed_in": "r²SCAN", "starting_structure": "a calculated one from the Alexandria database"}, "values": {"sites": {"Ca1": {"Vzz_1e21_V_per_m2": -0.12, "asymmetry": 0.0, "isotope": "43Ca", "quadrupole_coupling_size_MHz": 0.12, "highest_NQR_line_MHz": 0.026}, "Ca2": {"Vzz_1e21_V_per_m2": -0.04, "asymmetry": 0.0, "isotope": "43Ca", "quadrupole_coupling_size_MHz": 0.04, "highest_NQR_line_MHz": 0.009}, "Ca3": {"Vzz_1e21_V_per_m2": -0.8, "asymmetry": 0.0, "isotope": "43Ca", "quadrupole_coupling_size_MHz": 0.793, "highest_NQR_line_MHz": 0.17}, "La": {"Vzz_1e21_V_per_m2": -8.01, "asymmetry": 0.0, "isotope": "139La", "quadrupole_coupling_size_MHz": 39.9, "highest_NQR_line_MHz": 8.54}, "In1": {"Vzz_1e21_V_per_m2": -1.84, "asymmetry": 0.0, "Vzz_axis": "along c", "isotope": "115In", "quadrupole_coupling_size_MHz": 34.3, "highest_NQR_line_MHz": 5.72}, "In2": {"Vzz_1e21_V_per_m2": -3.26, "asymmetry": 0.0, "Vzz_axis": "along c", "isotope": "115In", "quadrupole_coupling_size_MHz": 60.9, "highest_NQR_line_MHz": 10.1}}}, "ground_state": {"method": "r²SCAN", "program": "dft", "energy_above_hull_meV_per_atom": 103, "magnetic_order": "antiferromagnetic", "kind_of_order_is_decided_in_this_method": false}, "notes_on_the_results": {"notes": ["At In1, a coarser mesh of k-points changes the gradient by 19%.", "By Löwdin's projections, In1's p orbital along the axis of Vzz holds 0.82 electrons, and the two across it 0.77 each on average; In2's p orbital along the axis of Vzz holds 0.91 electrons, and the two across it 0.77 each on average. These counts move charge from anions to cations, so they compare only between sites with like neighbours, and to about 0.03 electron. In our tests an imbalance of under 0.2 electron followed the gradient poorly.", "At Ca1, Ca2, Ca3 and La, a coarser mesh of k-points may change the gradient by up to a quarter, or by 0.04 × 10²¹ V/m² where it is small.", "The remaining notes are on the crystal's structure and ground state.", "The magnetic order is undecided, since the lowest states are too close to rank with confidence. DFT often gives a metal weak moments that the real one lacks, so this one's may not be real."]}, "run_times": {"this_property": ["r²SCAN single point with electric field gradients, 2 runs (20 atoms, spin-polarised): 72 s (196 k-points) and 88 s (288 k-points) on 16 vCPUs (AMD EPYC).", "r²SCAN single point (20 atoms, 196 k-points, spin-polarised): 1.7 min on 16 vCPUs (AMD EPYC).", "Together these used 70 vCPU-minutes."]}}